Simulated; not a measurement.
{"formula": "Y3Ag3Zn8", "space_group": "Immm", "property": "plasma frequency and Fermi velocity", "method": {"name": "r²SCAN", "program": "The DFT code and BoltzTraP2 26.3.1", "known_error": "In our tests on 28 metals, its plasma frequencies missed the measured ones by 13% in the median and were mostly too high, most of all in the magnets Fe and FeSn, at 1.7 and 2.6 times the measured."}, "notes": ["BoltzTraP2 interpolated the bands from 903 irreducible k-points. The sums over the Fermi surface are at 300 K, without spin–orbit coupling. The plasma frequency is Drude's, unscreened. All electrons are taken to have one mean free path λ, which isn't calculated. Correlations that make electrons heavier are left out."], "values": {"plasma_frequency_eV": 3.81, "rms_fermi_velocity_1e5_m_per_s": 4.52, "resistivity_times_mean_free_path_1e-16_ohm_m2": 17.3, "lowest_plasma_frequency_eV": 3.08, "highest_plasma_frequency_eV": 4.62, "resistivity_times_mean_free_path_along_best_axis_1e-16_ohm_m2": 12.2, "resistivity_times_mean_free_path_along_worst_axis_1e-16_ohm_m2": 24.3}, "structure": {"cell": {"a": 4.365, "b": 8.859, "c": 13.181}, "sites": [["Y", "2a", 0, 0, 0], ["Y", "4i", 0, 0, 0.2999], ["Ag", "2d", 0.5, 0, 0.5], ["Ag", "4h", 0, 0.2067, 0.5], ["Zn", "8l", 0, 0.2766, 0.138], ["Zn", "8l", 0, 0.3613, 0.3314]], "relaxed_in": "r²SCAN", "starting_structure": "a calculated one from the Alexandria database"}, "ground_state": {"method": "r²SCAN", "program": "dft", "energy_above_hull_meV_per_atom": 17, "magnetic_order": "none"}, "notes_on_the_results": {"notes": ["The plasma frequency is 4.62 eV along a, 3.56 along b and 3.08 along c, with a root mean square of 3.81. On their own k-mesh, these sums have 0.50 states per eV and atom at the Fermi level.", "The resistivity times λ is 12.2 × 10⁻¹⁶ Ω m² along a, 20.0 along b and 24.3 along c, with a harmonic mean of 17.3."]}, "run_times": {"this_property": ["r²SCAN single point with band energies, 7 runs (14 atoms, 189 k-points): from 8 s (bands at 60 k-points) to 52 s (bands at 903 k-points) on 16 vCPUs (AMD EPYC), summing to 3.3 min.", "BoltzTraP2, band interpolation and Boltzmann transport, 4 runs (14 atoms, 9 bands): from 5 s (60 irreducible k-points) to 8 s (903 irreducible k-points) on 4 vCPUs (AMD EPYC), summing to 26 s.", "Together these used 55 vCPU-minutes."]}}